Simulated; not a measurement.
{"formula": "YbIn3", "space_group": "Pm-3m", "property": "relaxed structure and ground state", "method": {"name": "r²SCAN", "program": "dft", "spin_orbit_shift_from": {"band gap": "r²SCAN+SOC", "formation energy": "r²SCAN+SOC"}, "in_general": "The crystal is relaxed with density functional theory in a plane-wave PAW code, using r²SCAN, a meta-GGA functional, with spin. DFT starts from a learned potential's guess (PET-MAD or PET-OMat) where that lies near the starting structure, and from the starting structure too where the guess goes far. A few collinear magnetic orders are tried wherever a moment survives, and the relaxation keeps the starting symmetry unless such an order lowers it. All this is at 0 K, for perfectly ordered crystals, without zero-point energy, spin–orbit coupling, a Hubbard U or long-range dispersion forces.", "caveats": ["r²SCAN binds trivalent Yb too weakly, by about 0.6 eV for each Yb atom beyond its usual error, and divalent YbCl₂ by 0.4, in our tests against measurement. It also puts Yb's filled 4f levels too high, which narrows the gap of a compound of divalent Yb or closes it."]}, "notes": ["r²SCAN binds trivalent Yb too weakly, by about 0.6 eV for each Yb atom beyond its usual error, and divalent YbCl₂ by 0.4, in our tests against measurement. It also puts Yb's filled 4f levels too high, which narrows the gap of a compound of divalent Yb or closes it."], "structure": {"cell": {"a": 4.605}, "sites": [["Yb", "1a", 0, 0, 0], ["In", "3c", 0, 0.5, 0.5]], "relaxed_in": "r²SCAN", "starting_structure": "a measured one from the Crystallography Open Database", "before_relaxation": {"space_group": "Pm-3m", "cell": {"a": 4.611}, "sites": [["Yb", "1a", 0, 0, 0], ["In", "3c", 0, 0.5, 0.5]]}}, "values": {"volume_Å3_per_atom": 24.42, "density_g_per_cm3": 8.8, "formation_energy_eV_per_atom": -0.484, "cohesive_energy_eV_per_atom": 2.79, "band_gap_eV": 0.0, "formation_energy_with_spin_orbit_eV_per_atom": -0.492, "band_gap_with_spin_orbit_eV": 0.0, "magnetic_order": "none"}, "measured": ["Measured at an unlisted temperature: a = 4.611 Å (Buschow et al., Journal of Chemical Physics 50, 137, 1969; COD 1537967). The relaxed volume is 0.4% smaller."], "notes_on_the_results": {"notes": ["Relaxed YbIn₃: space group Pm-3m, 4 atoms in the primitive cell, 24.42 Å³ per atom, 8.80 g/cm³", "Neighbours: Yb has 12 In at 3.26 Å [cuboctahedron]. In has 4 Yb at 3.26 Å and 8 In at 3.26 Å [cuboctahedron].", "Formation energy: −0.484 eV per atom, from fcc Yb (space group Fm-3m) and tetragonal In (space group I4/mmm).", "Magnetism: no moments. No lower state came from starting with parallel or opposed spins.", "Band gap (r²SCAN): none, so it is a metal. The density of states at the Fermi level, averaged over about 0.1 eV, is 0.40 per eV per atom.", "In r²SCAN it is a metal with spin–orbit coupling and without it. The coupling raises the density of states at the Fermi level by 0.14 per eV per atom, to 0.54.", "In r²SCAN the coupling lowers the formation energy by 0.008 eV per atom, to −0.492."]}, "run_times": {"this_calculation": ["r²SCAN single point, 8 runs: from 4 s (4 atoms, 500 k-points, light settings) to 75 s (8 atoms, 250 k-points, spin-polarised, light settings) on 4 vCPUs (AMD EPYC), summing to 2.9 min.", "r²SCAN relaxation, 2 runs (4 atoms): 22 s (500 k-points, 5 steps) and 38 s (2,000 k-points, 4 steps) on 4 vCPUs (AMD EPYC).", "r²SCAN single point with band energies (4 atoms, 500 k-points, bands at 91 k-points): 8 s on 4 vCPUs (AMD EPYC).", "r²SCAN single point with density of states (4 atoms, 1,458 k-points): 13 s on 4 vCPUs (AMD EPYC).", "r²SCAN+SOC single point with density of states (4 atoms, 1,458 k-points): 24 s on 16 vCPUs (AMD EPYC).", "Together these used 23 vCPU-minutes."]}}